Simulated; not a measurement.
{"formula": "FrMnGaF6", "space_group": "Imma", "property": "effective masses", "method": {"name": "r²SCAN+U without spin–orbit coupling or phonons, as the bare bands' conductivity masses, averaged over each edge's carriers at 300 K", "program": "The DFT code and BoltzTraP2 26.3.1"}, "notes": ["A carrier's mass is the harmonic mean over directions.", "The distance to the next band is the least at one k-point, among the states within 0.1 eV of the edge.", "The moments are held in their order, which a real crystal may have lost at 300 K. Another order, even of nearly the same energy, can halve or double a heavy mass.", "Values are capped at 50 mₑ. A heavier mass is only rough, and the interpolation's noise can make it far too light.", "These masses can depend strongly on the U, and with the same U two codes differed by a quarter in one of our tests. Real carriers in such a crystal may hop as small polarons, which are left out.", "Coordinates of k are in the reciprocal axes of the conventional cell.", "The remaining notes are on the crystal's structure and ground state.", "Nearly all the compounds of Fr from which the hull is built are copies of like elements' compounds, so a missing competing phase is likelier than usual.", "In our tests on five chlorides and bromides, the gap in r²SCAN with a U was up to 1.5 eV too narrow. We have tested no fluoride, whose gap may be several eV too narrow.", "r²SCAN+U can choose the wrong magnetic order, or give one to a crystal that really has none."], "caution": "Some of these results are doubtful; see the notes after them.", "values": {"electron_mass_mₑ": 0.47, "electron_masses_by_direction_mₑ": {"along a": 0.46, "along b": 0.48, "along c": 0.48}, "electron_density_of_states_mass_mₑ": 0.47, "effective_density_of_conduction_states_at_300_K_per_cm3": 8e+18, "conduction_bottom_at": "Γ", "distance_to_the_next_conduction_band_of_its_spin_eV": 2.07, "hole_mass_mₑ": 49, "hole_masses_by_direction_mₑ": {"along b": 23, "along a": "over 50", "along c": "over 50"}, "hole_density_of_states_mass_mₑ": 21, "effective_density_of_valence_states_at_300_K_per_cm3": 2.4e+21, "valence_top_at": "near k = (0.4, 0.5, 0.4)", "distance_to_the_next_valence_band_of_its_spin_eV": 0.36}, "structure": {"cell": {"a": 7.429, "b": 7.517, "c": 10.513}, "sites": [["Fr", "4e", 0, 0.25, 0.6205], ["Mn", "4a", 0, 0, 0], ["Ga", "4c", 0.25, 0.25, 0.25], ["F", "4e", 0, 0.25, 0.2982], ["F", "4e", 0, 0.25, 0.9173], ["F", "16j", 0.2112, 0.0726, 0.1278]], "relaxed_in": "r²SCAN+U (U = 1.7 eV on Mn)", "starting_structure": "a guess, made by putting other elements into another crystal's structure, with its cell estimated from like compounds, by learned potentials and a fit to DFT's volumes"}, "ground_state": {"method": "r²SCAN+U", "program": "dft", "energy_above_hull_meV_per_atom": 0, "magnetic_order": "antiferromagnetic"}, "notes_on_the_results": {"notes": ["Holes, whose edge lies at a point near k = (0.4, 0.5, 0.4): 22.7 mₑ along b, 84 along a and 190 along c, with a harmonic mean of 49.0. Their density-of-states mass, with all bands and valleys, is 21.2 mₑ. At the edge's own wavevector, the next band of its spin lies 0.49 eV lower. Among the states within 0.1 eV of the edge, that vertical distance falls to about 0.36 eV.", "HSE06 puts the valence top at zone-boundary point k = (0.5, 0.5, 0), so the holes' masses may differ from these."], "on_the_method": {"known_error": "We have no test on magnets or on bands as narrow as its holes', whose masses depend strongly on the functional and the U, and whose real carriers often hop as small polarons."}}, "run_times": {"this_property": ["r²SCAN+U single point with band energies, 6 runs (18 atoms, 5×5×5 k-mesh, spin-polarised): from 41 s (bands at 1 k-point) to 3.3 min (bands at 320 k-points) on 16 vCPUs (Intel Xeon), summing to 9.9 min.", "BoltzTraP2, band interpolation and Boltzmann transport (18 atoms, 6 bands, 263 irreducible k-points): 5 s on 4 vCPUs (Intel Xeon).", "Together these used 2.6 vCPU-hours."]}}